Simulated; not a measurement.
{"fragment": "IrCp(CO)2", "formula": "IrC7H5O2", "covered_by": "O*, 14 in the cell, or 7.7 a nm²", "abbreviations": {"Cp": "cyclopentadienyl, C5H5"}, "face": "Ir(211)", "about": "Part of a network of reactions for the thermal atomic layer deposition of Ir on itself. The slab was cut from the crystal at rev-vdW-DF2's lattice (a = 3.859 Å), and is 8.5 Å thick, with its lowest 50% of atoms held. It has (111) terraces three atoms wide, between (100) steps. In rev-vdW-DF2's tests of this slab with Cl, CO and an adatom, a finer k-mesh than the energies' moved an energy of adsorption by up to 0.008 eV (0.4%), a wider cell (where the site was the same) by 0.009 eV (0.5%), and more held layers by 0.02 eV (1.2%), where the percentages are of those energies' mean size.", "method": "Plane-wave PAW DFT in our DFT code. rev-vdW-DF2 made the structures and vibrations, from starts that learned potentials proposed, and r²SCAN+rVV10, optB88-vdW and RPBE are single points on those structures. optB88-vdW is close kin to rev-vdW-DF2, so their agreement shows little. RPBE has no dispersion, so it binds large fragments too weakly, to the slab and to each other. A star marks what is adsorbed. Energies are electronic, with no zero-point energy unless they say so. PET-MAD ran with D3 dispersion. The slab is Ir120, with its lowest 60 atoms held, in a cell of 1.82 nm² by 27.5 Å, with a dipole correction. Its k-mesh is 2×2 shifted for structures and 2×2 shifted for energies, which are extrapolated from a Gaussian smearing of 0.2 eV. Each energy had a search for lower electronic states. rev-vdW-DF2's also tested for a magnet, and the other methods have spin only where it found one. In a bond or a structure the slab's atoms are marked (s) and the layer's (l), and z is from the slab's highest atom under the layer alone. Atoms count as bonded within 1.22 times the sum of their covalent radii plus 0.1 Å, and hollows of different stacking aren't told apart. Wavenumbers are with the slab held still, so by the reduced mass the stretch of a bond to one of its atoms is too low, by up to about half where that atom is much the lighter. The layer is held still too, so the stretch of a heavy atom's bond to one of its light atoms can be several times too low. The layer's copies are spectators, and whatever the equation names is added to them. Every structure has that same count, which stay whole on the slab but are arranged anew, and its energy is taken against the layer alone, as its own search arranged it, which needn't be the lowest way. What is added can squeeze the spectators into the rest of a small cell, which can cost more than on a wide face at this coverage. Only a metal atom that is added, bare or in a complex, may bond to spectators, and not if one of its ligands is their like. Any other bond to one counts as another species, and so as another step. Whether such a layer would form, or last at a process's temperature, isn't tested here.", "the_layer_alone_in_rev-vdW-DF2": {"copies_by_their_bonds": {"O to 2 Ir": 10, "O to 3 Ir": 4}}, "known_errors": ["Against 9 binding energies of H, O and small molecules on Ru, Rh and Ir, derived from measurements, the mean absolute error was 0.33 eV (29% of the mean size) in rev-vdW-DF2, 0.49 (43%) in r²SCAN+rVV10, 0.33 (29%) in optB88-vdW and 0.29 (25%) in RPBE. In rev-vdW-DF2, all of them were too strong. RPBE's error is mostly that of NH₃ and two alkanes, which it binds too weakly or not at all. In rev-vdW-DF2, 7 differences between them of over 0.2 eV (0.61 on average) were 25% off, and 100% had the right sign. So rev-vdW-DF2 missed our pass mark (0.2 eV and 25%, with differences under 50% off and 85% right in sign). Trends between faces are barely tested. No measured case had a halogen, a precursor or a large ligand, or was on Mo or a compound.", "In all 26 whole reactions that were checked against tabulated enthalpies (of metal halides, carbonyls and RuO₄), all four methods put the way from the gaseous precursor to the film too far uphill, by a mean 1.6 to 1.9 eV a molecule (47% to 57% of the mean size). Their spread doesn't show this error, and how it's shared among the steps is unknown.", "That check is of clean faces. Among spectators only two values were checked, water's binding among O on Ru and CO's barrier to burning among O on Rh (with 0.44 of a layer, against the measured 0.5), and the mean absolute error was 0.18 eV (20% of the mean size) in rev-vdW-DF2, 0.33 (37%) in r²SCAN+rVV10, 0.18 (21%) in optB88-vdW and 0.27 (30%) in RPBE. These are too few for a pass.", "A lower arrangement may exist. A fragment that is no step's reactant has seldom had such a start.", "Of 161 random states and tops on covered faces, a search twice as long from another seed found one lower by over 0.1 eV for 29 (18%), by 1.12 eV at most, and only a higher one for 25. It found one for 1 of the 2 that had none.", "In 14 random cases with no spin in the narrower cells, VASP's r²SCAN+rVV10 gave the saddles' heights over their two ends within 0.008 eV of this program's on average (1.0% of their mean size), and 0.04 eV at worst."], "search": "The learned potential PET-MAD relaxed 56 starts, and then 48 changes to the lowest. The starts brought the free molecule down onto the layer or into a hole in it, or took its poses from the clean face, so a lower form may lie behind a barrier. Some were set aside, as it broke up (2 starts). Another learned potential relaxed the lowest again. DFT relaxed 5 of the proposed structures.", "reaction": "IrCp(CO)2(g) → IrCp(CO)2*", "its_energy_eV": {"covered": {"rev-vdW-DF2": -2.13, "r²SCAN+rVV10": -2.86, "optB88-vdW": -2.05, "RPBE": 0.78, "range": "3.64 eV, 186% of their mean size (0.81 eV without RPBE)", "signs": "differ, but only by RPBE's"}, "clean": {"rev-vdW-DF2": -4.9, "r²SCAN+rVV10": -5.51, "optB88-vdW": -4.72, "RPBE": -2.63}}, "rise_from_the_clean_face_eV": {"rev-vdW-DF2": 2.77, "r²SCAN+rVV10": 2.65, "optB88-vdW": 2.67, "RPBE": 3.41, "range": "0.76 eV, 26% of their mean size (0.12 eV without RPBE)", "signs": "agree"}, "entrance": "PET-MAD pressed the molecule through the layer onto the slab and lifted it off in several ways, and DFT relaxed only the highest point of the lowest one or two, with the height of its centre held and springs that keep its bonds from stretching far, which can raise it. A point whose layer then moved by over 0.8 Å is passed over, so the easiest way in may be lower. It lay 2.9 Å from the slab, and at -0.88 eV against the free molecule in rev-vdW-DF2. So no clear barrier over the gas was seen, but the potential may hide one further in. The layer moved by up to 0.5 Å in that relaxation, so a point further in may lie higher.", "in_rev-vdW-DF2": {"bonded": "Ir to 5 Ir; C to 1 Ir (×3)", "bonded_on_the_clean_face": "Ir to 5 Ir; C to 1 Ir (×5)", "bonds_to_the_slab_Å": {"Ir1–Ir(s)": [2.72, 2.74, 2.77, 2.79, 2.8], "C4–Ir(s)": [2.19], "C6–Ir(s)": [2.19], "C12–Ir(s)": [1.99]}, "own_bonds_Å": {"Ir1–C2": 2.17, "C2–C4": 1.49, "C4–C6": 1.49, "C6–C8": 1.46, "C2–C10": 1.46, "C8–C10": 1.37, "Ir1–C12": 2.09, "C12–O13": 1.18, "Ir1–C14": 1.88, "C14–O15": 1.15}, "bader_charge_e": 0.16, "bader_charges_e": {"Ir1": 0.37, "C2": -0.08, "C4": -0.09, "C6": -0.1, "C8": -0.01, "C10": -0.02, "C12": 0.85, "O13": -1.06, "C14": 0.97, "O15": -1.07}, "work_function_eV": {"the_layer_alone": 6.82, "with_it": 6.13}, "wavenumbers_cm-1": "37 63 76 94 99 106 111 117 161 197 224 320 334 377 405 427 467 492 522 590 640 753 772 786 888 898 918 950 965 990 1029 1041 1087 1220 1247 1279 1352 1442 1818 2002 2979 3012 3038 3108 3124", "to_the_nearest_spectators_Å": ["H7–O(l) 2.25", "C4–O(l) 2.85", "H9–O(l) 2.92"], "structure_Å": "Ir1 0.00 0.00 0.81; C2 -0.25 -1.40 2.46; H3 -0.38 -0.77 3.34; C4 -1.42 -2.23 2.05; H5 -2.38 -2.05 2.56; C6 -0.94 -3.63 1.92; H7 -1.49 -4.40 2.48; C8 0.51 -3.57 2.09; H9 1.18 -4.44 2.03; C10 0.91 -2.30 2.40; H11 1.93 -1.99 2.63; C12 -1.50 1.16 1.69; O13 -1.63 1.67 2.75; C14 1.22 0.94 1.89; O15 1.86 1.49 2.68; Ir(s) -0.33 1.35 -1.58; Ir(s) 0.23 -1.33 -1.54; Ir(s) 2.12 0.46 -0.87; Ir(s) -2.49 0.95 -0.02; Ir(s) -1.95 -1.80 -0.03; Ir(s) -1.41 -4.42 -0.06; O(l) -2.23 -5.96 1.04; O(l) -3.92 -2.22 0.68; O(l) 2.32 -6.41 0.20"}, "doubts": ["Some of these results are doubtful; see the notes after them."], "notes_on_the_results": {"doubts": ["In rev-vdW-DF2 1 of 5 starts of IrCp(CO)2* didn't stay as they were. The lowest of those bonded to a spectator, or changed or pushed off one, 0.50 eV above the given state.", "IrCp(CO)2* on the clean face has a ring that lies on the slab, and holds its Ir by only one carbon, so it's well on the way to splitting.", "IrCp(CO)2* on the clean face has a pose 0.35 eV lower in rev-vdW-DF2 that counts as broken, though its Ir–C distance is only 2.79 Å, so its energy depends on where a bond is taken to end.", "In rev-vdW-DF2 3 of 5 starts of IrCp(CO)2* on the clean face didn't stay as they were. The lowest of those became Ir(CO)2* + (Cp)*, 0.52 eV below the given state, which may be short-lived.", "On PET-MAD 21 of 112 starts of IrCp(CO)2* on the clean face broke up, so it may split as it lands. Its state is only the lowest that stayed whole."]}, "run_times": ["a search for a fragment's layers with the learned potential PET-MAD (158 atoms): 4,424 s on 16 vCPUs (AMD EPYC).", "anneals by molecular dynamics, and relaxations with a learned potential, and not DFT (134 atoms): 85 s on one shared H100.", "relaxations with a learned potential, and not DFT, 2 runs (134 to 149 atoms): 1 to 2 s each on one shared H100.", "rev-vdW-DF2 relaxation of a slab in our DFT code, 9 runs (134 to 149 atoms): 183 to 1,959 s each on 16 vCPUs (AMD EPYC, Intel Xeon).", "rev-vdW-DF2 single point on a slab in our DFT code, with a search for lower electronic states, 7 runs (134 to 149 atoms): 111 to 2,076 s each on 16 vCPUs (AMD EPYC, Intel Xeon).", "a search for a fragment's poses with the learned potential PET-MAD (135 atoms): 1,987 s on 16 vCPUs (AMD EPYC).", "a search for a fragment's poses among spectators with the learned potential PET-MAD (149 atoms): 1,785 s on 16 vCPUs (AMD EPYC).", "r²SCAN+rVV10 single point on a slab in our DFT code, with a search for lower electronic states, 4 runs (134 to 149 atoms): 323 to 823 s each on 16 vCPUs (AMD EPYC, Intel Xeon).", "optB88-vdW single point on a slab in our DFT code, with a search for lower electronic states, 4 runs (134 to 149 atoms): 143 to 332 s each on 16 vCPUs (AMD EPYC, Intel Xeon).", "RPBE single point on a slab in our DFT code, with a search for lower electronic states, 4 runs (134 to 149 atoms): 97 to 224 s each on 16 vCPUs (AMD EPYC, Intel Xeon).", "rev-vdW-DF2 force constants of an adsorbate by finite differences in our DFT code, 3 runs (149 atoms): 1,423 to 2,052 s each on 16 vCPUs (AMD EPYC).", "rev-vdW-DF2 relaxation with a molecule's height held in our DFT code, with the learned potential PET-MAD choosing the steps, 2 runs (149 atoms): 1,398 to 1,465 s each on 16 vCPUs (Intel Xeon)."]}